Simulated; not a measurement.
{"formula": "Na2PbVCl8", "space_group": "P2/m", "property": "effective masses", "method": {"name": "r²SCAN+U+rVV10 without spin–orbit coupling or phonons, as the bare bands' conductivity masses, averaged over each edge's carriers at 300 K", "program": "The DFT code and BoltzTraP2 26.3.1", "known_error": "We have no test on magnets, whose masses depend strongly on the functional and the U."}, "notes": ["A carrier's mass is the harmonic mean over directions.", "The distance to the next band is the least at one k-point, among the states within 0.1 eV of the edge.", "The moments are held in their order, which a real crystal may have lost at 300 K. Another order, even of nearly the same energy, can halve or double a heavy mass.", "Values are capped at 50 mₑ. A heavier mass is only rough, and the interpolation's noise can make it far too light.", "These masses can depend strongly on the U, and with the same U two codes differed by a quarter in one of our tests. Real carriers in such a crystal may hop as small polarons, which are left out.", "The remaining notes are on the crystal's structure and ground state.", "In our tests on five chlorides and bromides, the gap in r²SCAN with a U was up to 1.5 eV too narrow.", "r²SCAN+U+rVV10 can choose the wrong magnetic order, or give one to a crystal that really has none."], "caution": "Some of these results are doubtful; see the notes after them.", "values": {"electron_mass_mₑ": 0.6, "electron_masses_by_direction_mₑ": {"along [101]": 0.28, "along b": 0.68, "at 3° from [10−1]": "over 50"}, "electron_density_of_states_mass_mₑ": 1.6, "effective_density_of_conduction_states_at_300_K_per_cm3": 5.2e+19, "distance_to_the_next_conduction_band_of_its_spin_eV": 0.97, "hole_mass_mₑ": 0.83, "hole_masses_by_direction_mₑ": {"along [101]": 0.41, "along b": 0.84, "at 2° from [10−1]": 33}, "hole_density_of_states_mass_mₑ": 1.9, "effective_density_of_valence_states_at_300_K_per_cm3": 6.5e+19, "distance_to_the_next_valence_band_of_its_spin_eV": 0.11}, "structure": {"cell": {"a": 5.963, "b": 7.969, "c": 6.316, "beta": 91.81}, "sites": [["Na", "2i", 0, 0.2666, 0], ["Pb", "1g", 0.5, 0, 0.5], ["V", "1h", 0.5, 0.5, 0.5], ["Cl", "2m", 0.2235, 0, 0.1599], ["Cl", "2n", 0.2707, 0.5, 0.1926], ["Cl", "4o", 0.2743, 0.2849, 0.6467]], "relaxed_in": "r²SCAN+U+rVV10 (U = 1 eV on V)", "starting_structure": "a calculated one from the Alexandria database"}, "ground_state": {"method": "r²SCAN+U+rVV10", "program": "dft", "energy_above_hull_meV_per_atom": 62, "magnetic_order": "antiferromagnetic"}, "notes_on_the_results": {"notes": ["Electrons: 0.28 mₑ along [101], 0.68 along b and 56 at 3° from [10−1], with a harmonic mean of 0.60. Their density-of-states mass, with all bands and valleys, is 1.62 mₑ. At the edge's own wavevector, the next band of its spin lies 1.07 eV higher. Among the states within 0.1 eV of the edge, that vertical distance falls to about 0.97 eV.", "The gap of these bands, 0.21 eV, is well under HSE06's, 0.73, but HSE06 can overstate the gaps of such compounds, so either may be the nearer.", "The real crystal may be a metal, without these band edges.", "The magnetic cell is twice as large as the crystal's primitive cell. That folds the bands, so the next band can be the same one, brought from another wavevector."]}, "run_times": {"this_property": ["r²SCAN+U+rVV10 single point with band energies, 6 runs (24 atoms, 140 k-points, spin-polarised): from 32 s (bands at 50 k-points) to 78 s (bands at 320 k-points) on 16 vCPUs (AMD EPYC), summing to 6.0 min.", "BoltzTraP2, band interpolation and Boltzmann transport (24 atoms, 8 bands, 779 irreducible k-points): 27 s on 4 vCPUs (AMD EPYC).", "Together these used 98 vCPU-minutes."]}}